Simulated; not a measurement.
{"step": "AlCl2* + NiCl2* → AlCl3* + NiCl*", "face": "Ni₂Al₃(10-11)", "about": "Part of a network of reactions for the thermal atomic layer deposition of Ni2Al3 on itself. The slab was cut from the crystal at rev-vdW-DF2's lattice (a = 4.023, c = 4.895 Å), and is 8.5 Å thick, with its lowest 56% of atoms held and Al outermost. In rev-vdW-DF2 it had the lowest surface energy of 27 endings of 9 low-index faces that aren't polar, each in its smallest cell, at chemical potentials midway between those of the film's equilibria with its two neighbouring solids. In rev-vdW-DF2's tests of this slab with Cl, CO and an adatom, a finer k-mesh than the energies' moved an energy of adsorption by up to 0.01 eV (0.9%), a wider cell (where the site was the same) by 0.01 eV (0.9%), and more held layers by 0.04 eV (2.9%), where the percentages are of those energies' mean size.", "method": "Plane-wave PAW DFT in our DFT code. rev-vdW-DF2 made the structures and vibrations, from starts that learned potentials proposed, and r²SCAN+rVV10, optB88-vdW and RPBE are single points on those structures. optB88-vdW is close kin to rev-vdW-DF2, so their agreement shows little, and RPBE has no dispersion, so it binds large fragments too weakly. A star marks what is adsorbed. Each fragment is alone in its cell on a clean face, where a film that grows is crowded and rough. Energies are electronic, with no zero-point energy unless they say so. The slab is Al60Ni30, with its lowest 50 atoms held, in a cell of 1.21 nm² by 25 Å, with a dipole correction. Its k-mesh is 2×2 shifted for structures and 3×3 for energies, which are extrapolated from a Gaussian smearing of 0.2 eV. Each energy had a search for lower electronic states. rev-vdW-DF2's also tested for a magnet, and the other methods have spin only where it found one. Wavenumbers are with the slab held still, so by the reduced mass the stretch of a bond to one of its atoms is too low, by up to about half where that atom is much the lighter. Reactants and products are each at their lowest found, and apart, from runs that aren't among those timed here. For a metal complex that any cycle doses, a whole silane, H2, O2, O3 and N2O, that is only among the forms in which it lands from the gas. Atoms count as bonded within 1.22 times the sum of their covalent radii plus 0.1 Å, and hollows of different stacking aren't told apart.", "search": "The learned potential PET-MAD began 18 scans and 40 guesses with the bonds half made, and refined the lowest, which it also tried at 24 other places. Another learned potential climbed from 32 copies of the lowest tops. DFT tried 2 of the lowest paths, and a lower one may exist. Moves between sites and conformers are taken to be faster than the step. One calculator jumped between all these structures, which is the likely cause of any warning on its trajectory's energy.", "known_errors": ["Against 15 barriers of small molecules on Ru, Rh, Ir and NiAl, derived from measurements (three are those of functionals that match molecular beams, one of them RPBE), the mean absolute error was 0.41 eV (46% of the mean size) in rev-vdW-DF2, 0.50 (55%) in r²SCAN+rVV10, 0.35 (39%) in optB88-vdW and 0.16 (18%) in RPBE. On average rev-vdW-DF2 put the 7 from the gas 0.56 eV (77%) too low, the 5 splittings on the surface 0.29 eV (31%) too low and the 3 recombinations 0.28 eV (22%) too high. In rev-vdW-DF2, 29 differences between them of over 0.2 eV (0.87 on average) were 58% off, and 86% had the right sign. So rev-vdW-DF2 missed our pass mark (0.2 eV and 25%, with differences under 50% off and 85% right in sign). RPBE met it. Trends between faces are barely tested. No measured case had a halogen, a precursor or a large ligand, or was on Mo or a silicide.", "In all 26 whole reactions that were checked against tabulated enthalpies (of metal halides, carbonyls and RuO₄), all four methods put the way from the gaseous precursor to the film too far uphill, by a mean 1.6 to 1.9 eV a molecule (47% to 57% of the mean size). Their spread doesn't show this error, and how it's shared among the steps is unknown.", "A random 162 steps were searched again on PET-MAD alone, about three times as hard and from another seed. In rev-vdW-DF2 its top was over 0.1 eV lower (about 14% of a typical barrier) in 24, and that much higher in 11. Only 10 of the lower ones were converged saddles that lead to the products, and those were at most 0.5 eV lower.", "As a test of the program alone, VASP made r²SCAN+rVV10 single points on the same structures for 1099 steps of smaller fragments without spin. Its barriers differed from our DFT code's by a mean 0.004 eV (0.6% of their mean size), and by at most 0.03."], "outcome": "On the lowest proposed path DFT couldn't converge this step's saddle, so the barrier is only an estimate, which may be too high or too low. The top is no stationary point: DFT relaxed it with its reacting coordinates held where PET-MAD's path was highest, and with springs on any other bond within the adsorbate that was about to part. ", "reaction_energy_eV": {"rev-vdW-DF2": -0.35, "r²SCAN+rVV10": -0.36, "optB88-vdW": -0.36, "RPBE": -0.27, "range": "0.09 eV, 27% of their mean size (0.01 eV without RPBE)", "signs": "agree"}, "in_rev-vdW-DF2": {"apart": {"AlCl2*": "Al to 2 Al; Cl to 1 Al", "NiCl2*": "Ni to 4 Al; Cl to 1 Al (×2)", "AlCl3*": "Al to 1 Al; Cl to 1 Al (×2)", "NiCl*": "Ni to 4 Al; Cl to 1 Al"}, "at_the_top": {"bonds_to_the_slab_Å": {"Al1–Al(s)": [2.5], "Cl2–Al(s)": [2.4], "Cl3–Al(s)": [2.45], "Ni4–Al(s)": [2.35, 2.39, 2.41, 2.43], "Cl5–Al(s)": [2.62], "Cl6–Al(s)": [2.28]}, "own_bonds_Å": {"Al1–Cl2": 2.44, "Al1–Cl3": 2.3, "Al1–Cl5": 2.76, "Ni4–Cl5": 2.33, "Ni4–Cl6": 2.41}, "bader_charge_e": -3.65, "bader_charges_e": {"Al1": 0.89, "Cl2": -0.87, "Cl3": -0.88, "Ni4": -1.32, "Cl5": -0.72, "Cl6": -0.75}, "work_function_eV": {"clean": 3.87, "with_it": 4.43}, "largest_move_of_a_slab_atom_Å": 0.35, "wavenumbers_cm-1": "49i 59 69 80 90 97 114 117 126 139 149 169 190 202 226 263 266 352", "structure_Å": "Al1 0.00 0.00 2.27; Cl2 0.97 -2.22 2.53; Cl3 -2.23 -0.47 2.54; Ni4 -2.03 4.04 1.50; Cl5 -0.53 2.68 2.66; Cl6 -1.14 6.07 2.43; Al(s) 0.58 0.54 -0.11; Al(s) 1.07 -2.58 0.16; Al(s) -2.37 -0.56 0.10; Al(s) -3.69 5.05 0.05; Al(s) -0.38 3.07 0.06; Al(s) -1.04 5.79 0.17; Al(s) -3.01 2.47 0.05"}}, "run_times": ["a search for a fragment's poses with the learned potential PET-MAD (93 atoms): 367 s on 16 vCPUs (AMD EPYC).", "a search for a step's saddles with the learned potential PET-MAD (96 atoms): 1,446 s on 16 vCPUs (AMD EPYC).", "rev-vdW-DF2 search for a saddle and its ends in our DFT code, with the learned potential PET-MAD choosing the steps (96 atoms): 8,332 s on 16 vCPUs (Intel Xeon).", "rev-vdW-DF2 relaxation of a slab in our DFT code (90 atoms): 31 s on 16 vCPUs (AMD EPYC).", "rev-vdW-DF2 single point on a slab in our DFT code, with a search for lower electronic states, 3 runs (90 to 96 atoms): 43 to 650 s each on 16 vCPUs (Intel Xeon).", "r²SCAN+rVV10 single point on a slab in our DFT code, with a search for lower electronic states, 2 runs (90 to 96 atoms): 135 to 187 s each on 16 vCPUs (AMD EPYC).", "optB88-vdW single point on a slab in our DFT code, with a search for lower electronic states, 2 runs (90 to 96 atoms): 32 to 47 s each on 16 vCPUs (AMD EPYC).", "RPBE single point on a slab in our DFT code, with a search for lower electronic states, 2 runs (90 to 96 atoms): 42 to 45 s each on 16 vCPUs (AMD EPYC).", "searches for saddles and their ends with a learned potential, and not DFT (96 atoms): 17 s on one shared H100.", "rev-vdW-DF2 force constants of an adsorbate by finite differences in our DFT code (96 atoms): 1,018 s on 16 vCPUs (Intel Xeon)."]}